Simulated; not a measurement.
{"formula": "K5NaI6", "space_group": "C2/m", "property": "orbital make-up of the electronic states", "method": {"name": "r²SCAN+rVV10, with Löwdin's projections of the states", "program": "our DFT code", "known_error": "In our tests on 61 crystals, our DFT code and VASP agreed within 0.05 eV on a centre and 1 point on a share nine times in ten, but another choice of orbitals often changes a share by 10 to 60% of itself, and typically moves a centre by 0.1 eV, or by 0.3 for an early metal's d and 0.7 for a metal's p."}, "notes": ["Our DFT code projects the states on free atoms' orbitals, made orthogonal by Löwdin's method, and our own script averages over energy, so counts and shares are approximate.", "A shell's centre is the mean energy of the middle 80% of its filled states, over all its element's atoms, and its marks are the means around their 10% and 90% points. Its count includes its share of the bonds, so a formally empty shell has one too.", "Energies are from the valence-band top, and states are counted down to −17 eV. A shell may have gaps between its marks, so its centre is a mean and needn't be a level. Weight in a distant band can pull a mark far out, and the centre too.", "The shares of the highest filled and the lowest empty state are means over any states that are degenerate with them. Those within 0.3 eV can differ, since a flatter band nearby can outweigh that state.", "These states are calculated without spin–orbit coupling, which would split I 5p.", "The remaining notes are on the crystal's structure and ground state.", "The gap of a halide in r²SCAN+rVV10 is typically 25 to 35% too narrow, by our tests.", "With spin–orbit coupling a gap in r²SCAN+rVV10 is usually too narrow, so it needn't be nearer the real one than the gap without."], "caution": "Some of these results are doubtful; see the notes after them.", "structure": {"cell": {"a": 8.468, "b": 14.659, "c": 8.459, "beta": 109.53}, "sites": [["K", "2a", 0, 0, 0], ["K", "4g", 0, 0.329, 0], ["K", "4h", 0, 0.1655, 0.5], ["Na", "2d", 0, 0.5, 0.5], ["I", "4i", 0.2627, 0, 0.7432], ["I", "8j", 0.2396, 0.3402, 0.7406]], "relaxed_in": "r²SCAN+rVV10", "starting_structure": "a calculated one from the Alexandria database"}, "values": {"filled_shells": {"K 3p": {"electrons_per_atom": 6.0, "centre_eV": -12.29, "lower_mark_eV": -12.4, "upper_mark_eV": -12.2}, "I 5p": {"electrons_per_atom": 5.7, "centre_eV": -0.64, "lower_mark_eV": -1.2, "upper_mark_eV": -0.2}}, "shares_within_0.3_eV_of_the_valence_band_top_percent": {"I 5p": 99, "the rest": 1}, "shares_within_0.3_eV_of_the_conduction_band_bottom_percent": {"I 5p": 3, "the rest": 97}, "shares_of_the_highest_filled_state_percent": {"I 5p": 99, "the rest": 1}, "shares_of_the_lowest_empty_state_percent": {"the rest": 100}}, "ground_state": {"method": "r²SCAN+rVV10", "program": "our DFT code", "energy_above_hull_meV_per_atom": 8, "magnetic_order": "none"}, "notes_on_the_results": {"notes": ["The highest energy at which K 3p holds most of the states is −12.18 eV, and the next band begins 1.20 eV above that.", "The rest of the states lies in shells that aren't named, such as most elements' outer s, or in no orbital, as between the atoms. At the conduction-band bottom it is so large that the named shells are a poor description. Most metals' empty p shells aren't projected on, so their neighbours' counts and shares take in part of that weight."]}, "run_times": {"this_property": ["Our DFT code, r²SCAN+rVV10 single point with density of states (12 atoms, 4×4×4 k-mesh, 448-point k-mesh for the density of states): 53 s on 16 vCPUs (Intel Xeon)."]}}